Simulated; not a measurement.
{"series": "on bare Co(0001): MH₄ dissociates at its bond to H", "what_changes": "the central atom M", "about": "These values are gathered from the members' own records, and the series may have further members that aren't given here. A pair of members is compared in the methods that have both. The methods disagree on it if two put it in opposite orders, each by more than any stated margin, and it's otherwise too close to tell if one is within that margin. Signs are counted likewise. A percentage is null where the mean size is within the margin. Agreement between methods doesn't show that they're right.", "quantities": [{"quantity": "the reaction energy, in eV", "methods_and_checks": ["Plane-wave PAW DFT on slabs in the DFT code, with no zero-point terms. A learned potential proposed the structures, r²SCAN+rVV10 converged them, and any other method is a single point on those. This sort of step missed our check against measurements. Against 10 barriers from the gas to the dissociation of H₂, CH₄ and NH₃ on elemental metals, derived from experiments, r²SCAN+rVV10 was off by 0.34 eV on average (55% of their mean size), and too low in 9. Of 24 differences over 0.3 eV between those cases, r²SCAN+rVV10 had the right sign in 24, and was off by 0.26 eV (35%) on average. Most of the references are for a rigid face, where ours relaxes. That of H₂ on Ru is on the way in from the gas, where ours is a later saddle. No precursor was checked. The methods' agreement is therefore also counted without them."], "members": [{"member": "Ge", "r²SCAN+rVV10": -1.96, "rev-vdW-DF2": -1.82, "RPBE": -1.03}, {"member": "Si", "r²SCAN+rVV10": -2.32, "rev-vdW-DF2": -2.09, "RPBE": -1.26}], "agreement": {"margin": 0.03, "rev-vdW-DF2 against r²SCAN+rVV10": {"on_each_member's_sign": {"agree": 2, "disagree": 0}, "on_each_pair's_order": {"agree": 1, "disagree": 0}, "mean_difference": 0.185, "mean_absolute_difference_as_percent_of_the_mean_size": 8.6, "mean_absolute_difference_in_changes_between_members_as_percent_of_their_mean_size": 25.0}, "RPBE against r²SCAN+rVV10": {"on_each_member's_sign": {"agree": 2, "disagree": 0}, "on_each_pair's_order": {"agree": 1, "disagree": 0}, "mean_difference": 0.995, "mean_absolute_difference_as_percent_of_the_mean_size": 46.5, "mean_absolute_difference_in_changes_between_members_as_percent_of_their_mean_size": 36.1}}}]}